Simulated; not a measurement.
{"material": "amorphous AlTaO₄ on Ge₇Sn", "family": "amorphous insulators on silicon, germanium and other cubic channels", "design": {"channel": "Ge7Sn", "host": "Al", "guest": "Ta", "share": 0.5, "nitrogen": 0}, "what": "one periodic stack of amorphous AlTaO₄ and Ge₇Sn(001), with two interfaces", "formula": "Al23Sn12Ta23Ge76O108", "method": "A stack is periodic, with two abrupt interfaces on Ge₇Sn(001), and has no native oxide, interlayer, hydrogen or fixed charge. The insulator has just enough extra anions to take the electrons of the faces' cut bonds. The channel is an unstrained, ordered cell of eight atoms, and not a random alloy. The insulator was melted and quenched between the faces by the learned potential PET-MAD, with every mass set to 25 u, under restraints that keep the channel whole, its back bonds free of anions, the anions apart and the film unpolarised. Then r²SCAN relaxed it for up to about eight steps at one k-point, with the channel's inner planes held, and lined up the two sides by the potentials at their atoms. The insulator's edges are medians over 6 cells of the glass alone, which PET-MAD quenched and r²SCAN relaxed. They are from PBE0 with 1/ε∞ of exact exchange, in one snapshot of PET-MAD's zero-point and 300 K vibrations. The channel's edges are HSE06's at r²SCAN's lattice, with the valence edge raised as spin–orbit coupling raises r²SCAN's. The code is our DFT code, but for the channel's lattice and spin–orbit shift and the glass's ε∞, which are VASP's.", "check_against_measurements": {"summary": "This method failed its check, against internal photoemission from one group on 12 channels and photoemission from seven groups on silicon. Between channels, a change in the insulator's conduction edge over the channel's valence edge was 0.68 eV off (root mean square), where 0.5 was allowed and predicting no change gives 0.70. A change of insulator was 0.69 eV off for electrons, against 0.64, and 0.87 for holes, against 0.92. Without silica, both were about twice as far off as predicting no change. Against internal photoemission, the conduction edges of insulators other than silica lay 0.5 eV too low on silicon, on average, and 0.5 eV too high on germanium. Barriers for holes were 0.7 eV too high on average, and Al₂O₃'s and HfO₂'s on silicon 0.9 to 2.3 eV too high. Nine of the alloy channels weren't compared, SiGe among them. The channel's gap, which the barrier for electrons subtracts, is unchecked, as are the density, the permittivity and the bonds.", "properties": {}}, "caveats": ["The potential feels no long-range field, and it sets where the ions near the interface end up, and so the interface's dipole. Melting eight pairs again in r²SCAN moved their mean barriers by up to 0.7 eV, and the standard errors leave that out.", "A stack has a gap if r²SCAN gives it over 0.3 eV at its one k-point. The others are averaged in, and the mean is unsound if they are the majority.", "By our own rule, a cell is partly crystallised if its cations' strongest Bragg peak is over half a perfect crystal's. Glassy ones have 0.15 to 0.4 of it, and some lie between.", "The hybrid's gaps of these glasses can miss those of real films by about 2 eV either way. Silica's is 9.9 eV against a measured 8.9 (Afanas'ev and Stesmans, 2000)."], "caution": "Some of these results are doubtful; see the notes after them.", "against_photoemission": "This very pair wasn't compared. In the check's Al₂O₃ on Ge₇Sn, the insulator's conduction edge over the channel's valence edge is within 0.1 eV of one group's measured value, and the barrier for holes is 0.97 eV above what follows from that group's gap of the insulator. This design may miss by another amount.", "this_stack": {"electron_barrier_ev": 1.999, "hole_barrier_ev": 4.343, "r2scan_gap_at_one_k_point_ev": 0.516}, "mean_of_all_stacks": {"electron_barrier_ev": 2.465, "hole_barrier_ev": 3.878, "percent_with_a_gap": 80.0}, "partly_crystallised": false, "strongest_bragg_peak_of_the_cations": 0.155, "mean_atom_of_the_channel_faces": {"bonds_to_insulator_anions": 2.125, "bonds_to_insulator_cations": 0.125, "bonds_along_the_face": 0.0, "share_with_under_four_bonds": 0.0}, "largest_force_left_ev_angstrom": 0.101, "quench_ps": 13.8, "structure_from_learned_potential": {"lattice_angstrom": [[11.592, 0.0, 0.0], [0.0, 11.592, 0.0], [0.0, 0.0, 33.748]], "sites_fractional": [["Ge", 0.0727, 0.0459, 0.433], ["Ge", 0.2572, 0.2543, 0.4278], ["Ge", 0.9735, 0.459, 0.4313], ["Ge", 0.216, 0.7625, 0.4293], ["Ge", 0.5339, 0.0226, 0.4416], ["Ge", 0.7407, 0.2469, 0.4422], ["Ge", 0.4469, 0.4638, 0.4417], ["Ge", 0.7876, 0.8024, 0.4284], ["Ge", 0.1215, 0.3673, 0.3866], ["Sn", 0.3897, 0.1148, 0.3891], ["Ge", 0.1331, 0.8933, 0.381], ["Sn", 0.3646, 0.6235, 0.3916], ["Ge", 0.6171, 0.3746, 0.3967], ["Sn", 0.8772, 0.1176, 0.3975], ["Ge", 0.6216, 0.884, 0.3909], ["Sn", 0.884, 0.6303, 0.39], ["Ge", 0.9955, 0.2463, 0.3446], ["Ge", 0.2569, 0.0053, 0.3404], ["Ge", 0.0064, 0.7601, 0.3429], ["Ge", 0.2437, 0.4954, 0.3442], ["Ge", 0.5085, 0.2572, 0.346], ["Ge", 0.748, 0.9985, 0.3455], ["Ge", 0.5015, 0.753, 0.347], ["Ge", 0.7419, 0.4981, 0.3483], ["Ge", 0.125, 0.125, 0.302], ["Ge", 0.375, 0.375, 0.302], ["Ge", 0.125, 0.625, 0.302], ["Ge", 0.375, 0.875, 0.302], ["Ge", 0.625, 0.125, 0.302], ["Ge", 0.875, 0.375, 0.302], ["Ge", 0.625, 0.625, 0.302], ["Ge", 0.875, 0.875, 0.302], ["Ge", 0.0041, 0.9959, 0.2605], ["Ge", 0.2459, 0.2541, 0.2605], ["Ge", 0.0041, 0.4959, 0.2605], ["Ge", 0.2459, 0.7541, 0.2605], ["Ge", 0.5041, 0.9959, 0.2605], ["Ge", 0.7459, 0.2541, 0.2605], ["Ge", 0.5041, 0.4959, 0.2605], ["Ge", 0.7459, 0.7541, 0.2605], ["Ge", 0.125, 0.375, 0.2161], ["Sn", 0.375, 0.125, 0.2161], ["Ge", 0.125, 0.875, 0.2161], ["Sn", 0.375, 0.625, 0.2161], ["Ge", 0.625, 0.375, 0.2161], ["Sn", 0.875, 0.125, 0.2161], ["Ge", 0.625, 0.875, 0.2161], ["Sn", 0.875, 0.625, 0.2161], ["Ge", 0.0041, 0.2541, 0.1717], ["Ge", 0.2459, 0.9959, 0.1717], ["Ge", 0.0041, 0.7541, 0.1717], ["Ge", 0.2459, 0.4959, 0.1717], ["Ge", 0.5041, 0.2541, 0.1717], ["Ge", 0.7459, 0.9959, 0.1717], ["Ge", 0.5041, 0.7541, 0.1717], ["Ge", 0.7459, 0.4959, 0.1717], ["Ge", 0.125, 0.125, 0.1302], ["Ge", 0.375, 0.375, 0.1302], ["Ge", 0.125, 0.625, 0.1302], ["Ge", 0.375, 0.875, 0.1302], ["Ge", 0.625, 0.125, 0.1302], ["Ge", 0.875, 0.375, 0.1302], ["Ge", 0.625, 0.625, 0.1302], ["Ge", 0.875, 0.875, 0.1302], ["Ge", 0.0141, 0.9926, 0.088], ["Ge", 0.244, 0.2518, 0.0884], ["Ge", 0.0029, 0.498, 0.0894], ["Ge", 0.2457, 0.7546, 0.0872], ["Ge", 0.5051, 0.9973, 0.0888], ["Ge", 0.7433, 0.2569, 0.0852], ["Ge", 0.5178, 0.4823, 0.0884], ["Ge", 0.742, 0.7544, 0.0886], ["Ge", 0.1226, 0.3769, 0.0461], ["Sn", 0.3806, 0.1285, 0.0437], ["Ge", 0.1406, 0.885, 0.0399], ["Sn", 0.3841, 0.616, 0.0497], ["Ge", 0.6345, 0.381, 0.0349], ["Sn", 0.8908, 0.1302, 0.0456], ["Ge", 0.6263, 0.8788, 0.0443], ["Sn", 0.8644, 0.616, 0.0449], ["Ge", 0.9979, 0.2738, 0.9974], ["Ge", 0.2986, 0.9784, 0.9915], ["Ge", 0.9824, 0.7774, 0.0068], ["Ge", 0.273, 0.4701, 0.0064], ["Ge", 0.4736, 0.2686, 0.9906], ["Ge", 0.7759, 0.9824, 0.005], ["Ge", 0.4893, 0.7615, 0.0048], ["Ge", 0.8243, 0.4819, 0.9832], ["Ta", 0.9559, 0.2593, 0.8221], ["Al", 0.6262, 0.5783, 0.8092], ["O", 0.3376, 0.1855, 0.6748], ["O", 0.2897, 0.3499, 0.7384], ["O", 0.377, 0.8472, 0.9849], ["O", 0.1689, 0.9444, 0.6872], ["O", 0.6286, 0.1331, 0.456], ["Ta", 0.1383, 0.3972, 0.7413], ["O", 0.4254, 0.8981, 0.5817], ["O", 0.012, 0.5108, 0.4838], ["O", 0.4363, 0.058, 0.8691], ["O", 0.0313, 0.8897, 0.8826], ["Ta", 0.015, 0.2216, 0.5942], ["O", 0.0155, 0.7439, 0.9548], ["O", 0.8661, 0.3576, 0.4351], ["Al", 0.4681, 0.7523, 0.5711], ["Al", 0.7275, 0.7753, 0.8605], ["O", 0.6887, 0.4235, 0.6958], ["O", 0.5144, 0.4828, 0.9225], ["Ta", 0.9994, 0.7752, 0.5835], ["Ta", 0.7389, 0.167, 0.5396], ["Al", 0.185, 0.8011, 0.6962], ["O", 0.1727, 0.6993, 0.9042], ["O", 0.4591, 0.9266, 0.7956], ["O", 0.5799, 0.6293, 0.6569], ["Al", 0.1114, 0.9954, 0.6443], ["Al", 0.174, 0.1139, 0.5157], ["O", 0.2618, 0.9826, 0.5291], ["O", 0.7743, 0.2541, 0.495], ["O", 0.1043, 0.6497, 0.8295], ["O", 0.1382, 0.5527, 0.7527], ["Al", 0.9447, 0.7937, 0.9104], ["Al", 0.5262, 0.2568, 0.5911], ["Al", 0.2705, 0.9206, 0.5772], ["O", 0.8539, 0.0283, 0.8725], ["O", 0.1922, 0.783, 0.5776], ["O", 0.8057, 0.7882, 0.4824], ["O", 0.228, 0.6395, 0.4791], ["Ta", 0.9608, 0.9458, 0.8372], ["O", 0.6092, 0.119, 0.8081], ["Al", 0.0801, 0.6517, 0.4827], ["O", 0.6638, 0.8729, 0.6536], ["O", 0.2463, 0.0169, 0.6165], ["O", 0.0368, 0.8773, 0.6227], ["O", 0.5525, 0.9425, 0.9264], ["Al", 0.7544, 0.4114, 0.7428], ["O", 0.5035, 0.2371, 0.7345], ["Ta", 0.236, 0.6351, 0.6077], ["O", 0.791, 0.029, 0.5116], ["O", 0.6072, 0.7827, 0.5904], ["O", 0.0948, 0.2629, 0.9541], ["O", 0.9419, 0.4509, 0.8306], ["O", 0.0078, 0.5746, 0.6713], ["O", 0.7982, 0.8307, 0.9064], ["Ta", 0.5954, 0.4646, 0.6563], ["Al", 0.3409, 0.6034, 0.5105], ["O", 0.1027, 0.4604, 0.8986], ["O", 0.9545, 0.8848, 0.5454], ["O", 0.2204, 0.7086, 0.6557], ["Ta", 0.9346, 0.6282, 0.7154], ["O", 0.9528, 0.6645, 0.7774], ["O", 0.2864, 0.8695, 0.4563], ["O", 0.0132, 0.6819, 0.5279], ["O", 0.4556, 0.5296, 0.4888], ["Al", 0.6576, 0.2216, 0.8472], ["O", 0.8537, 0.8307, 0.8298], ["O", 0.4891, 0.9624, 0.4869], ["O", 0.3991, 0.7482, 0.524], ["O", 0.9467, 0.3742, 0.6222], ["O", 0.0421, 0.3106, 0.7771], ["O", 0.6403, 0.9074, 0.8554], ["O", 0.3088, 0.3204, 0.8935], ["O", 0.3102, 0.0318, 0.9435], ["O", 0.0644, 0.2463, 0.865], ["O", 0.2872, 0.7416, 0.8083], ["Ta", 0.2737, 0.6806, 0.8621], ["Al", 0.5149, 0.8004, 0.9128], ["Ta", 0.1544, 0.3128, 0.905], ["O", 0.6379, 0.0248, 0.7227], ["Ta", 0.7223, 0.7007, 0.6378], ["O", 0.3405, 0.3551, 0.4551], ["O", 0.3147, 0.5287, 0.8631], ["O", 0.2023, 0.5503, 0.9677], ["O", 0.2656, 0.773, 0.7405], ["Al", 0.6132, 0.5967, 0.9292], ["O", 0.7517, 0.2559, 0.7482], ["O", 0.619, 0.7035, 0.8911], ["O", 0.054, 0.1369, 0.549], ["O", 0.3938, 0.652, 0.5994], ["O", 0.4033, 0.3427, 0.5883], ["O", 0.533, 0.6894, 0.7895], ["O", 0.7522, 0.0367, 0.957], ["Ta", 0.9304, 0.6059, 0.8318], ["Ta", 0.5743, 0.9507, 0.6086], ["O", 0.0575, 0.7494, 0.722], ["O", 0.6748, 0.4754, 0.778], ["O", 0.0913, 0.3698, 0.6908], ["O", 0.9667, 0.5204, 0.9649], ["O", 0.0635, 0.7464, 0.4445], ["O", 0.4936, 0.1887, 0.9477], ["O", 0.0147, 0.1096, 0.6326], ["Al", 0.4465, 0.0649, 0.9202], ["O", 0.4858, 0.1165, 0.6079], ["Al", 0.5703, 0.917, 0.6942], ["O", 0.3922, 0.765, 0.8849], ["O", 0.1766, 0.1515, 0.4614], ["O", 0.0489, 0.605, 0.5921], ["Ta", 0.1273, 0.7297, 0.7781], ["O", 0.8057, 0.6959, 0.6875], ["O", 0.7497, 0.537, 0.6252], ["O", 0.9507, 0.6507, 0.8879], ["O", 0.4732, 0.9711, 0.6584], ["O", 0.5385, 0.3069, 0.8556], ["O", 0.4588, 0.4016, 0.6739], ["O", 0.7383, 0.5384, 0.9463], ["O", 0.4958, 0.8185, 0.722], ["O", 0.2661, 0.5254, 0.5499], ["O", 0.1652, 0.2689, 0.6081], ["O", 0.835, 0.2453, 0.5775], ["Al", 0.3628, 0.8902, 0.4989], ["O", 0.595, 0.2265, 0.5464], ["Ta", 0.6269, 0.1581, 0.7527], ["Ta", 0.9896, 0.516, 0.5446], ["O", 0.5374, 0.7083, 0.9574], ["O", 0.0719, 0.383, 0.5535], ["Ta", 0.2532, 0.3595, 0.5699], ["O", 0.6407, 0.3518, 0.6136], ["O", 0.7986, 0.2638, 0.8333], ["O", 0.3528, 0.3646, 0.98], ["O", 0.8749, 0.9357, 0.4339], ["Ta", 0.8955, 0.9224, 0.4946], ["Al", 0.0616, 0.4495, 0.6475], ["O", 0.8779, 0.8771, 0.9901], ["Al", 0.3705, 0.0804, 0.6426], ["Ta", 0.0808, 0.59, 0.9345], ["O", 0.886, 0.4842, 0.734], ["O", 0.8422, 0.4764, 0.5563], ["Ta", 0.4518, 0.4267, 0.8762], ["O", 0.1998, 0.4792, 0.6233], ["O", 0.2531, 0.2417, 0.5328], ["O", 0.0722, 0.8696, 0.7983], ["O", 0.8607, 0.3319, 0.9819], ["O", 0.8497, 0.7393, 0.6034], ["O", 0.6585, 0.1334, 0.8882], ["O", 0.7578, 0.6381, 0.8332], ["Al", 0.8004, 0.4004, 0.6011], ["Ta", 0.4247, 0.7908, 0.7705], ["O", 0.6838, 0.0322, 0.5816], ["Al", 0.3899, 0.293, 0.7036], ["O", 0.5296, 0.5272, 0.8441], ["Ta", 0.7213, 0.9959, 0.9043], ["Al", 0.5275, 0.999, 0.8352], ["O", 0.9701, 0.102, 0.8108], ["O", 0.0437, 0.9984, 0.483]]}, "structure_after_r2scan": {"lattice_angstrom": [[11.592, 0.0, 0.0], [0.0, 11.592, 0.0], [0.0, 0.0, 33.748]], "sites_fractional": [["Ge", 0.0583, 0.0445, 0.4308], ["Ge", 0.2518, 0.2541, 0.4259], ["Ge", 0.9698, 0.4527, 0.4289], ["Ge", 0.2102, 0.7639, 0.4217], ["Ge", 0.5305, 0.0157, 0.4382], ["Ge", 0.7289, 0.2406, 0.4391], ["Ge", 0.4439, 0.4616, 0.4405], ["Ge", 0.7839, 0.7944, 0.4279], ["Ge", 0.122, 0.3719, 0.3854], ["Sn", 0.3862, 0.1158, 0.389], ["Ge", 0.126, 0.8997, 0.3789], ["Sn", 0.3631, 0.6228, 0.3921], ["Ge", 0.6117, 0.3755, 0.3967], ["Sn", 0.8767, 0.1345, 0.3948], ["Ge", 0.6263, 0.8828, 0.3895], ["Sn", 0.8824, 0.6272, 0.3901], ["Ge", 0.9992, 0.2505, 0.343], ["Ge", 0.257, 0.0062, 0.3394], ["Ge", 0.0037, 0.7586, 0.3423], ["Ge", 0.2457, 0.4967, 0.3431], ["Ge", 0.507, 0.2564, 0.3452], ["Ge", 0.7531, 0.0007, 0.3452], ["Ge", 0.5016, 0.7517, 0.3467], ["Ge", 0.7401, 0.4969, 0.3475], ["Ge", 0.125, 0.125, 0.302], ["Ge", 0.375, 0.375, 0.302], ["Ge", 0.125, 0.625, 0.302], ["Ge", 0.375, 0.875, 0.302], ["Ge", 0.625, 0.125, 0.302], ["Ge", 0.875, 0.375, 0.302], ["Ge", 0.625, 0.625, 0.302], ["Ge", 0.875, 0.875, 0.302], ["Ge", 0.0041, 0.9959, 0.2605], ["Ge", 0.2459, 0.2541, 0.2605], ["Ge", 0.0041, 0.4959, 0.2605], ["Ge", 0.2459, 0.7541, 0.2605], ["Ge", 0.5041, 0.9959, 0.2605], ["Ge", 0.7459, 0.2541, 0.2605], ["Ge", 0.5041, 0.4959, 0.2605], ["Ge", 0.7459, 0.7541, 0.2605], ["Ge", 0.125, 0.375, 0.2161], ["Sn", 0.375, 0.125, 0.2161], ["Ge", 0.125, 0.875, 0.2161], ["Sn", 0.375, 0.625, 0.2161], ["Ge", 0.625, 0.375, 0.2161], ["Sn", 0.875, 0.125, 0.2161], ["Ge", 0.625, 0.875, 0.2161], ["Sn", 0.875, 0.625, 0.2161], ["Ge", 0.0041, 0.2541, 0.1717], ["Ge", 0.2459, 0.9959, 0.1717], ["Ge", 0.0041, 0.7541, 0.1717], ["Ge", 0.2459, 0.4959, 0.1717], ["Ge", 0.5041, 0.2541, 0.1717], ["Ge", 0.7459, 0.9959, 0.1717], ["Ge", 0.5041, 0.7541, 0.1717], ["Ge", 0.7459, 0.4959, 0.1717], ["Ge", 0.125, 0.125, 0.1302], ["Ge", 0.375, 0.375, 0.1302], ["Ge", 0.125, 0.625, 0.1302], ["Ge", 0.375, 0.875, 0.1302], ["Ge", 0.625, 0.125, 0.1302], ["Ge", 0.875, 0.375, 0.1302], ["Ge", 0.625, 0.625, 0.1302], ["Ge", 0.875, 0.875, 0.1302], ["Ge", 0.0126, 0.9929, 0.0878], ["Ge", 0.2452, 0.2485, 0.0884], ["Ge", 0.0035, 0.4976, 0.0896], ["Ge", 0.2441, 0.7551, 0.0873], ["Ge", 0.5046, 0.9971, 0.0889], ["Ge", 0.7411, 0.2581, 0.0852], ["Ge", 0.5171, 0.4836, 0.0878], ["Ge", 0.7437, 0.7515, 0.0884], ["Ge", 0.1206, 0.3727, 0.0467], ["Sn", 0.3802, 0.1262, 0.043], ["Ge", 0.137, 0.8832, 0.0391], ["Sn", 0.379, 0.6143, 0.0492], ["Ge", 0.6352, 0.382, 0.0335], ["Sn", 0.8856, 0.1279, 0.0452], ["Ge", 0.6237, 0.8747, 0.0446], ["Sn", 0.869, 0.6166, 0.044], ["Ge", 0.9944, 0.2716, 0.9983], ["Ge", 0.294, 0.9766, 0.9931], ["Ge", 0.9791, 0.7784, 0.006], ["Ge", 0.2686, 0.4662, 0.007], ["Ge", 0.4729, 0.2665, 0.9917], ["Ge", 0.7714, 0.9785, 0.0056], ["Ge", 0.4847, 0.7595, 0.0053], ["Ge", 0.8084, 0.4772, 0.9866], ["Ta", 0.9458, 0.2544, 0.8206], ["Al", 0.6161, 0.5748, 0.807], ["O", 0.3337, 0.1794, 0.6741], ["O", 0.2787, 0.3477, 0.7363], ["O", 0.3745, 0.8468, 0.9852], ["O", 0.1616, 0.9378, 0.6846], ["O", 0.619, 0.1298, 0.4552], ["Ta", 0.1259, 0.3911, 0.7388], ["O", 0.4224, 0.8913, 0.58], ["O", 0.0075, 0.5045, 0.4818], ["O", 0.4293, 0.0532, 0.8699], ["O", 0.0228, 0.8835, 0.8804], ["Ta", 0.0078, 0.2156, 0.5916], ["O", 0.0089, 0.7409, 0.9535], ["O", 0.8825, 0.3333, 0.4332], ["Al", 0.4646, 0.7455, 0.5695], ["Al", 0.7177, 0.7708, 0.8597], ["O", 0.6871, 0.4152, 0.692], ["O", 0.5028, 0.4804, 0.9209], ["Ta", 0.9953, 0.7693, 0.5804], ["Ta", 0.7304, 0.166, 0.5353], ["Al", 0.1771, 0.7946, 0.6941], ["O", 0.1599, 0.6889, 0.9023], ["O", 0.4459, 0.9215, 0.796], ["O", 0.5764, 0.6224, 0.656], ["Al", 0.1065, 0.9897, 0.6415], ["Al", 0.1653, 0.1047, 0.512], ["O", 0.2582, 0.9767, 0.527], ["O", 0.7606, 0.2582, 0.4923], ["O", 0.0925, 0.6429, 0.8272], ["O", 0.1218, 0.5471, 0.749], ["Al", 0.9375, 0.7876, 0.909], ["Al", 0.5206, 0.2493, 0.5889], ["Al", 0.2676, 0.915, 0.5749], ["O", 0.8441, 0.0228, 0.8716], ["O", 0.1905, 0.7768, 0.576], ["O", 0.7928, 0.7863, 0.4825], ["O", 0.2287, 0.6173, 0.4782], ["Ta", 0.9476, 0.9433, 0.8366], ["O", 0.5988, 0.1133, 0.808], ["Al", 0.085, 0.6426, 0.4796], ["O", 0.657, 0.8669, 0.6528], ["O", 0.243, 0.0109, 0.6145], ["O", 0.0332, 0.8717, 0.6196], ["O", 0.5448, 0.9368, 0.9261], ["Al", 0.7462, 0.4076, 0.7401], ["O", 0.4928, 0.233, 0.7354], ["Ta", 0.2317, 0.6282, 0.6058], ["O", 0.7853, 0.0291, 0.5086], ["O", 0.6031, 0.7745, 0.5896], ["O", 0.0885, 0.2592, 0.9541], ["O", 0.929, 0.4472, 0.8284], ["O", 0.9993, 0.5683, 0.6687], ["O", 0.7905, 0.827, 0.9053], ["Ta", 0.5898, 0.4576, 0.6537], ["Al", 0.341, 0.5928, 0.5093], ["O", 0.0901, 0.4542, 0.8989], ["O", 0.9512, 0.8801, 0.5431], ["O", 0.2142, 0.7009, 0.6541], ["Ta", 0.9279, 0.6223, 0.7132], ["O", 0.9413, 0.6624, 0.7753], ["O", 0.2679, 0.8568, 0.4571], ["O", 0.0144, 0.678, 0.5244], ["O", 0.4589, 0.5217, 0.4884], ["Al", 0.6491, 0.2151, 0.8471], ["O", 0.8427, 0.8273, 0.8281], ["O", 0.4823, 0.9502, 0.4823], ["O", 0.396, 0.7402, 0.5224], ["O", 0.9388, 0.3686, 0.6195], ["O", 0.0339, 0.3042, 0.7757], ["O", 0.6303, 0.9024, 0.8548], ["O", 0.2971, 0.3179, 0.892], ["O", 0.3036, 0.0293, 0.9447], ["O", 0.0497, 0.2435, 0.8641], ["O", 0.2741, 0.7379, 0.8072], ["Ta", 0.2632, 0.6757, 0.8611], ["Al", 0.5044, 0.7944, 0.9128], ["Ta", 0.1433, 0.307, 0.9044], ["O", 0.6286, 0.0229, 0.7215], ["Ta", 0.7158, 0.6959, 0.6351], ["O", 0.3368, 0.3534, 0.4534], ["O", 0.3073, 0.5251, 0.8605], ["O", 0.1927, 0.5441, 0.968], ["O", 0.2555, 0.7687, 0.739], ["Al", 0.6033, 0.5922, 0.9294], ["O", 0.7405, 0.2531, 0.7477], ["O", 0.6103, 0.6989, 0.891], ["O", 0.0486, 0.1324, 0.5468], ["O", 0.3903, 0.6465, 0.5986], ["O", 0.3964, 0.3331, 0.5873], ["O", 0.5188, 0.6843, 0.7888], ["O", 0.7435, 0.0313, 0.9572], ["Ta", 0.9201, 0.6019, 0.8302], ["Ta", 0.5687, 0.9461, 0.6075], ["O", 0.0486, 0.7451, 0.7194], ["O", 0.6646, 0.4789, 0.7732], ["O", 0.0801, 0.3613, 0.6882], ["O", 0.9517, 0.5191, 0.9644], ["O", 0.0644, 0.7232, 0.438], ["O", 0.4886, 0.186, 0.9481], ["O", 0.0089, 0.1038, 0.6301], ["Al", 0.4382, 0.0629, 0.9211], ["O", 0.4801, 0.1104, 0.6069], ["Al", 0.5636, 0.9127, 0.6932], ["O", 0.3818, 0.7595, 0.8844], ["O", 0.1691, 0.1484, 0.4586], ["O", 0.0457, 0.6006, 0.5887], ["Ta", 0.1149, 0.7274, 0.7765], ["O", 0.8003, 0.6905, 0.6847], ["O", 0.7397, 0.532, 0.6212], ["O", 0.9372, 0.6469, 0.8857], ["O", 0.4673, 0.966, 0.6573], ["O", 0.5296, 0.2989, 0.856], ["O", 0.455, 0.3946, 0.6733], ["O", 0.7251, 0.5315, 0.948], ["O", 0.4873, 0.8179, 0.7219], ["O", 0.2672, 0.5169, 0.5499], ["O", 0.1583, 0.2619, 0.6057], ["O", 0.8276, 0.2414, 0.5739], ["Al", 0.3567, 0.8804, 0.496], ["O", 0.5842, 0.2182, 0.5438], ["Ta", 0.617, 0.1538, 0.7525], ["Ta", 0.985, 0.5109, 0.5409], ["O", 0.5277, 0.7039, 0.9572], ["O", 0.0671, 0.3789, 0.5516], ["Ta", 0.2476, 0.3511, 0.5676], ["O", 0.6345, 0.3446, 0.6108], ["O", 0.7882, 0.259, 0.8323], ["O", 0.3502, 0.3622, 0.9809], ["O", 0.8814, 0.9191, 0.4335], ["Ta", 0.8876, 0.9179, 0.4928], ["Al", 0.0532, 0.4431, 0.6453], ["O", 0.8721, 0.8744, 0.9889], ["Al", 0.3651, 0.0751, 0.6415], ["Ta", 0.07, 0.5826, 0.9357], ["O", 0.8793, 0.4781, 0.7321], ["O", 0.8372, 0.4729, 0.553], ["Ta", 0.4427, 0.4212, 0.875], ["O", 0.1913, 0.4733, 0.6218], ["O", 0.2456, 0.2346, 0.5305], ["O", 0.0612, 0.8657, 0.7958], ["O", 0.8579, 0.3293, 0.9833], ["O", 0.8456, 0.7327, 0.6009], ["O", 0.6538, 0.128, 0.8883], ["O", 0.7458, 0.6356, 0.8311], ["Al", 0.7944, 0.3962, 0.5975], ["Ta", 0.4126, 0.7874, 0.7697], ["O", 0.6766, 0.0261, 0.5801], ["Al", 0.3821, 0.289, 0.7032], ["O", 0.5237, 0.5174, 0.842], ["Ta", 0.7102, 0.9891, 0.9051], ["Al", 0.517, 0.9936, 0.8353], ["O", 0.9593, 0.0975, 0.809], ["O", 0.0384, 0.9959, 0.4816]]}, "definitions": "The barrier for holes is the channel's valence edge less the insulator's, and that for electrons is the insulator's conduction edge less the channel's. By our own rule, the glass's valence edge passes over one filled level for every 20 anions, which in oxides usually puts it 0.2 to 0.7 eV under the highest, and with nitrogen can put it further. Its conduction edge passes over up to as many empty levels that are spread over fewer than ten atoms.", "notes_on_the_results": {"caveats": ["The channel has next to no gap in this calculation, and any that the real one has would lower the barrier for electrons."]}, "run_times": ["r²SCAN and HSE06 on the channel's crystal in our DFT code (8 atoms): 55 s on 16 vCPUs (Intel Xeon).", "melt, quench and vibrations of the glass with PET-MAD, 6 runs (108 atoms): 1,697 to 1,790 s each on 4 vCPUs (AMD EPYC).", "r²SCAN relaxation of the glass in our DFT code, 6 runs (108 atoms): 125 to 575 s each on 16 vCPUs (AMD EPYC).", "levels of the glass in our DFT code, once with HSE06 and twice with dielectric-dependent PBE0, 6 runs (108 atoms): 189 to 618 s each on 16 vCPUs (AMD EPYC, Intel Xeon).", "melt and quench of the insulator on the channel with PET-MAD, 10 runs (242 atoms): 576 to 2,138 s each on 16 vCPUs (AMD EPYC, Intel Xeon).", "r²SCAN relaxation of the stack in our DFT code, 10 runs (242 atoms): 226 to 485 s each on 16 vCPUs (AMD EPYC, Intel Xeon)."]}